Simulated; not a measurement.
{"formula": "Mg2Cu3Ge", "space_group": "P6_3/mmc", "property": "orbital make-up of the electronic states", "method": {"name": "r²SCAN, with Löwdin's projections of the states", "program": "our DFT code", "known_error": "In our tests on 61 crystals, our DFT code and VASP agreed within 0.05 eV on a centre and 1 point on a share nine times in ten, but another choice of orbitals often changes a share by 10 to 60% of itself, and typically moves a centre by 0.1 eV, or by 0.3 for an early metal's d and 0.7 for a metal's p."}, "notes": ["Our DFT code projects the states on free atoms' orbitals, made orthogonal by Löwdin's method, and our own script averages over energy, so counts and shares are approximate.", "A shell's centre is the mean energy of the middle 80% of its filled states, over all its element's atoms, and its marks are the means around their 10% and 90% points. Its count includes its share of the bonds, so a formally empty shell has one too.", "Energies are from the Fermi level, and states are counted down to −12 eV, or −17 for Ge 4s and Ge 4p. A shell may have gaps between its marks, so its centre is a mean and needn't be a level. Weight in a distant band can pull a mark far out, and the centre too.", "Densities of states are of both spins, and are converged to about 5%, except beside narrow peaks and in dips. Those at the Fermi level are averaged over about 0.1 eV, so beside a steep edge they take in its tail."], "caution": "Some of these results are doubtful; see the notes after them.", "values": {"filled_shells": {"Cu 3d": {"electrons_per_atom": 9.8, "centre_eV": -3.53, "lower_mark_eV": -4.7, "upper_mark_eV": -2.5}, "Ge 4s": {"electrons_per_atom": 1.6, "centre_eV": -9.25, "lower_mark_eV": -11.1, "upper_mark_eV": -2.7}, "Ge 4p": {"electrons_per_atom": 4.0, "centre_eV": -3.84, "lower_mark_eV": -6.8, "upper_mark_eV": -0.8}}, "states_at_the_fermi_level_per_eV_per_atom": 0.21, "mean_states_per_eV_per_atom_in_ranges_from_the_fermi_level": {"−1.5 to 0 eV": 0.32, "−0.3 to 0 eV": 0.23, "0 to 0.3 eV": 0.22, "0 to 1.5 eV": 0.23}, "shares_at_the_fermi_level_percent": {"Ge 4p": 33, "Cu 3d": 16, "Ge 4s": 1, "the rest": 49}, "states_at_the_fermi_level_per_eV_per_atom_of_its_element": {"Cu 3d": 0.067, "Ge 4s": 0.018, "Ge 4p": 0.4}}, "structure": {"cell": {"a": 5.01, "c": 7.996}, "sites": [["Mg", "4f", "1/3", "2/3", 0.0629], ["Cu", "6h", 0.8294, 0.6588, 0.25], ["Ge", "2a", 0, 0, 0]], "relaxed_in": "r²SCAN", "starting_structure": "a calculated one from the Materials Project"}, "ground_state": {"method": "r²SCAN", "program": "our DFT code", "energy_above_hull_meV_per_atom": 0, "magnetic_order": "none"}, "notes_on_the_results": {"notes": ["Within 1.5 eV of the Fermi level the density of states, per eV and atom and averaged over about 0.1 eV, is highest (0.56) at −1.35 eV. Within 1.5 eV of the Fermi level it is lowest (0.15) at +0.75 eV.", "The rest of the states lies in shells that aren't named, such as most elements' outer s, or in no orbital, as between the atoms. At the Fermi level it is so large that the named shells are a poor description. Most metals' empty p shells aren't projected on, so their neighbours' counts and shares take in part of that weight."]}, "run_times": {"this_property": ["Our DFT code, r²SCAN single point with density of states (12 atoms, 320 k-points, 2,025-point k-mesh for the density of states): 14 s on 16 vCPUs (AMD EPYC)."]}}